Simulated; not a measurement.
{"formula": "AgBi2InS5", "space_group": "Cmc2_1", "property": "band gap", "method": {"name": "HSE06, without phonons or spin–orbit coupling, but for the values that name the coupling", "program": "dft", "known_error": "In our tests on 56 compounds of Tl, Pb or Bi, HSE06 without spin–orbit coupling missed the measured gap by 0.5 eV on average, and was usually too wide."}, "notes": ["HSE06's band edges were sought on its k-mesh, at points where the ground state's bands lie at or near their edges, and where its own levels pointed to a narrower gap. So a place that symmetry doesn't fix is usually taken from those bands, and is only rough.", "The change that spin–orbit coupling makes to the gap is from HSE06 made self-consistent with it.", "In our tests on 16 gaps under 4 eV, HSE06 with the coupling was 0.2 eV narrower than measured on average, and it can be 1 eV narrower in an ionic crystal.", "Coordinates of k are in the reciprocal axes of the conventional cell."], "structure": {"cell": {"a": 3.923, "b": 17.691, "c": 12.714}, "sites": [["Ag", "4a", 0, 0.0124, 0], ["Bi", "4a", 0, 0.347, 0.2778], ["Bi", "4a", 0, 0.4047, 0.7338], ["In", "4a", 0, 0.2937, 0.9828], ["S", "4a", 0, 0.0033, 0.6972], ["S", "4a", 0, 0.1453, 0.924], ["S", "4a", 0, 0.2064, 0.329], ["S", "4a", 0, 0.2192, 0.6136], ["S", "4a", 0, 0.4347, 0.9328]], "relaxed_in": "r²SCAN", "starting_structure": "a calculated one from the Alexandria database"}, "values": {"band_gap_eV": 1.86, "gap_type": "indirect", "valence_top_at": "Γ", "conduction_bottom_at": "near k = (0, 0.5, 0)", "least_direct_gap_eV": 1.9, "least_direct_gap_at": "near k = (0, 0.33, 0)", "band_gap_with_spin_orbit_eV": 1.51, "least_direct_gap_with_spin_orbit_eV": 1.56}, "ground_state": {"method": "r²SCAN", "program": "dft", "energy_above_hull_meV_per_atom": 46, "band_gap_eV": 1.31, "band_gap_with_spin_orbit_eV": 0.98, "magnetic_order": "none"}, "notes_on_the_results": {"notes": ["At their nearest, the two edges' k-points lie 0.18 Å⁻¹ apart."]}, "run_times": {"this_property": ["HSE06 single point with band energies (18 atoms, 60 k-points, bands at 6 k-points): 37 s on 32 vCPUs (AMD EPYC).", "HSE06 single point with band energies (18 atoms, 10 k-points, bands at 3 k-points): 26 s on 16 vCPUs (AMD EPYC).", "HSE06+SOC single point with band energies (18 atoms, 10 k-points, bands at 3 k-points): 73 s on 32 vCPUs (AMD EPYC).", "Together these used 66 vCPU-minutes."]}}